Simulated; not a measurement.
{"formula": "ZnSe", "space_group": "P4_2/mnm", "property": "band gap under pressure", "method": {"name": "r²SCAN, from cells of slightly less and more volume with the shape and atoms relaxed, at 0 K", "program": "dft", "known_error": "In our tests of r²SCAN on nine mostly stiff crystals without moments, the gap's dE/d ln V was on average 1.0 eV from the measured one and its dE/dP 7 meV per GPa, though a soft crystal's error per GPa can be many times that."}, "notes": ["The remaining notes are on the crystal's structure and ground state.", "The gap in r²SCAN is typically 20 to 30% too narrow, by our tests."], "structure": {"cell": {"a": 6.889, "c": 4.029}, "sites": [["Zn", "4f", 0.1737, 0.1737, 0], ["Se", "4g", 0.1872, 0.8128, 0]], "relaxed_in": "r²SCAN", "starting_structure": "a calculated one from the Alexandria database"}, "values": {"gap_slope_with_pressure_meV_per_GPa": 66.3, "gap_slope_with_log_volume_eV": -3.91, "least_direct_gap_slope_with_log_volume_eV": -3.91, "hydrostatic_bulk_modulus_GPa": 58.9}, "measured": ["Measured on ZnSe (F-43m): bulk modulus 62.4 GPa.", "Measured on ZnSe (F-43m): bulk modulus 61.8 GPa.", "Measured on ZnSe (zincblende, F-43m): bulk modulus 62 GPa (ultrasonic).", "Measured on ZnSe (F-43m): pressure slope of the gap 71.7 meV/GPa (direct gap, linear coefficient of quadratic fit).", "Measured on ZnSe (zincblende, F-43m): pressure slope of the gap 70 meV/GPa (direct gap).", "Measured on ZnSe (F-43m): pressure slope of the gap 72 meV/GPa."], "ground_state": {"method": "r²SCAN", "program": "dft", "energy_above_hull_meV_per_atom": 53, "band_gap_eV": 2.01, "magnetic_order": "none"}, "notes_on_the_results": {"notes": ["With 2% less and more volume (steps of 0.02 in ln V), and the shape and atoms relaxed, the pressure changes by +1.23 and −1.13 GPa, which is a bulk modulus of 58.9 GPa. Each 1% of volume changes a by 0.40% and c by 0.20%.", "The r²SCAN gap changes by +79 meV when squeezed and by −78 meV when stretched, so dE/d ln V is −3.91 eV and dE/dP is 66.3 meV per GPa.", "The gap stays direct, so the least direct gap has nearly the same slope.", "The remaining notes are on the crystal's structure and ground state.", "The crystal lies 53 meV per atom above another structure of this formula, a measured one (COD 9008857) in space group F-43m."]}, "run_times": {"this_property": ["r²SCAN relaxation in a fixed cell, 5 runs (8 atoms, 192 k-points): from 8 s (1 step) to 20 s (3 steps) on 4 vCPUs (Intel Xeon), summing to 74 s.", "r²SCAN single point with band energies, 3 runs (8 atoms, 48 k-points, bands at 36 k-points): 6 s each on 4 vCPUs (Intel Xeon), summing to 18 s.", "Together these used 6.1 vCPU-minutes."]}}